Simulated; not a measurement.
{"formula": "Sr11Ge4N6", "space_group": "P4/nbm", "property": "elastic stiffness", "method": {"name": "r²SCAN, from the stresses under strains of about 1% with the atoms relaxed, at 0 K", "program": "dft", "known_error": "In our tests of r²SCAN on semiconductors and insulators without moments, the bulk modulus was typically 6% from the measured one (167 crystals), and the shear modulus 4%, mostly too high (57). The strained cells have tetrahedra with Blöchl's correction."}, "notes": ["The constants are the independent ones, in Voigt's notation, with x along a and y in the plane of a and b.", "The first three moduli are a polycrystal's, as Hill's means of Reuss's and Voigt's bounds, and they give the sound speeds and the Debye temperature. The hydrostatic bulk modulus is a single crystal's, in the limit of zero pressure. The minimum conductivity is Cahill's estimate of what vibrations alone would carry in the same solid fully disordered, at high temperature, and isn't the crystal's.", "An elastically stable crystal can still have unstable vibrations."], "caution": "The crystal's structure or ground state is in some doubt; see the notes after the results.", "values": {"bulk_modulus_GPa": 47.0, "shear_modulus_GPa": 32.8, "young_modulus_GPa": 79.8, "poisson_ratio": 0.22, "elastically_stable": true, "elastic_constants_GPa": {"C11": 90.1, "C12": 30.3, "C13": 27.3, "C33": 74.7, "C44": 33.6, "C66": 42.4}, "density_g_per_cm3": 4.48, "hydrostatic_bulk_modulus_GPa": 46.7, "bulk_modulus_bounds_GPa": [46.7, 47.2], "shear_modulus_bounds_GPa": [32.3, 33.3], "universal_anisotropy_index": 0.15, "bulk_over_shear_modulus": 1.43, "young_moduli_along_x_y_z_GPa": [75.0, 75.0, 62.3], "linear_compressibilities_along_x_y_z_per_TPa": [6.32, 6.32, 8.77], "longitudinal_sound_speed_km_per_s": 4.5, "transverse_sound_speed_km_per_s": 2.71, "mean_sound_speed_km_per_s": 2.99, "debye_temperature_K": 311, "minimum_lattice_thermal_conductivity_W_per_m_K": 0.67}, "structure": {"origin_choice": 2, "cell": {"a": 7.275, "c": 18.759}, "sites": [["Sr", "2a", 0.25, 0.25, 0], ["Sr", "4g", 0.25, 0.25, 0.2736], ["Sr", "8m", 0.0304, 0.9696, 0.1295], ["Sr", "8m", 0.0781, 0.9219, 0.5995], ["Ge", "2b", 0.25, 0.25, 0.5], ["Ge", "2c", 0.75, 0.25, 0], ["Ge", "4h", 0.75, 0.25, 0.2584], ["N", "4g", 0.25, 0.25, 0.144], ["N", "8m", 0.106, 0.894, 0.3166]], "relaxed_in": "r²SCAN", "starting_structure": "a measured one from the Crystallography Open Database"}, "ground_state": {"method": "r²SCAN", "program": "dft", "energy_above_hull_meV_per_atom": 8, "magnetic_order": "none"}, "notes_on_the_results": {"notes": ["The remaining notes are on the crystal's structure and ground state.", "In r²SCAN, a gap as narrow as this crystal's is often half the real one, or less."]}, "run_times": {"this_property": ["r²SCAN relaxation in a fixed cell for the elastic constants, 5 runs (42 atoms, 400 k-points): from 91 s (3 steps) to 5.7 min (12 steps) on 16 vCPUs, summing to 16 min.", "r²SCAN single point for the elastic constants (42 atoms, 400 k-points): 69 s on 16 vCPUs (AMD EPYC).", "Together these used 4.5 vCPU-hours."]}}